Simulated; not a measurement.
{"material": "amorphous Ti₀.₆Al₀.₄O₁.₈ on GaN", "family": "amorphous insulators on GaN and silicon carbide", "design": {"channel": "GaN", "host": "Ti", "guest": "Al", "share": 0.4, "nitrogen": 0}, "what": "one cell of amorphous Ti₀.₆Al₀.₄O₁.₈", "formula": "Al16Ti24O72", "method": "Quenched from the melt with the learned potential PET-MAD, which also gave the vibrations, and relaxed with its cell in r²SCAN (our DFT code). The gap with vibrations is from one snapshot, so its difference from the gap at rest is noisy. A gap is at Γ. It passes over one filled level for every 20 anions, and up to as many empty ones that are spread over fewer than ten atoms. The optical permittivity is from r²SCAN in VASP.", "check_against_measurements": {"summary": "Barriers for holes were compared with 18 photoemission values from three groups, mostly of simple oxides on GaN. A change of insulator within one group's values was 0.63 eV off, against 1.03 eV for predicting no change, but among the metal oxides alone it was hardly better than predicting no change. Barriers for electrons failed the same check (1.6 eV off, no better than no change), and oxynitrides, the interface's own dipole and the other properties are unchecked.", "properties": {"barrier for holes": {"bar": "missed, with an error in a change of 0.63 eV, where 0.5 was allowed and predicting no change gives 1.03", "least_change_taken_as_resolved": "0.65 eV"}}, "failed": {"barrier for electrons": "an error in a change of 1.63 eV, against a bar of 0.50 and 1.60 for predicting no change"}}, "known_limit": "Against 12 measured cases on GaN and SiC, ten of this method's conduction edges were within about 0.8 eV, as often high as low. MgO's was about 3 eV too low, and that of an oxide of Al and Ti 1.5 eV too high. So a change in the barrier for electrons between insulators was no better than predicting none.", "caveats": ["By our own rule, a cell is partly crystallised if its cations' strongest Bragg peak is over half a perfect crystal's. Glassy ones have 0.15 to 0.4 of it, and some lie between.", "The hybrid's gaps of these glasses can miss those of real films by about 2 eV either way. Silica's is 9.9 eV against a measured 8.9 (Afanas'ev and Stesmans, 2000), and MgO's barriers on GaN are 2.3 eV for holes and 0.1 for electrons, against a measured 1.2 and 2.8 (Supardan and colleagues, 2019)."], "quench_ps": 13.8, "partly_crystallised": false, "density_g_cm3": 3.011, "optical_permittivity_zz": 3.626, "gap_ev": {"r2scan": 3.417, "hse06": 4.922, "dielectric_dependent_pbe0": 5.929, "dielectric_dependent_pbe0_with_vibrations": 5.394}, "cations": {"Al": {"anions_around": 4.438, "median_bond_angstrom": 1.786}, "Ti": {"anions_around": 4.917, "median_bond_angstrom": 1.878}}, "largest_force_left_ev_angstrom": 0.048, "structure_from_learned_potential": {"lattice_angstrom": [[11.49, 0.0, 0.0], [0.0, 11.49, 0.0], [0.0, 0.0, 11.49]], "sites_fractional": [["O", 0.0453, 0.4853, 0.6064], ["Al", 0.2476, 0.6823, 0.7851], ["Al", 0.4991, 0.6047, 0.8887], ["Al", 0.5178, 0.411, 0.2736], ["Ti", 0.0446, 0.1958, 0.9056], ["O", 0.9364, 0.528, 0.8502], ["O", 0.9464, 0.8722, 0.6001], ["O", 0.2828, 0.0924, 0.7506], ["Ti", 0.5834, 0.6974, 0.1789], ["O", 0.0547, 0.6804, 0.7456], ["O", 0.24, 0.6827, 0.3949], ["Ti", 0.3212, 0.7702, 0.509], ["Al", 0.6952, 0.4686, 0.4738], ["O", 0.3454, 0.3338, 0.7992], ["O", 0.8612, 0.6853, 0.9976], ["O", 0.4564, 0.3336, 0.3996], ["O", 0.601, 0.6832, 0.336], ["O", 0.2437, 0.2716, 0.2692], ["O", 0.1822, 0.8853, 0.269], ["Al", 0.3945, 0.1972, 0.7506], ["Ti", 0.285, 0.3882, 0.363], ["Ti", 0.9058, 0.6899, 0.8301], ["Al", 0.326, 0.53, 0.1166], ["Al", 0.4541, 0.9555, 0.1663], ["O", 0.1461, 0.4798, 0.3579], ["O", 0.1049, 0.0705, 0.5449], ["Ti", 0.875, 0.6806, 0.157], ["O", 0.5576, 0.5302, 0.1625], ["O", 0.7208, 0.9129, 0.4916], ["Al", 0.8178, 0.4216, 0.29], ["O", 0.7533, 0.3337, 0.7718], ["Ti", 0.0588, 0.5027, 0.7627], ["O", 0.963, 0.9174, 0.3732], ["O", 0.3535, 0.8729, 0.6524], ["O", 0.9608, 0.8406, 0.8764], ["O", 0.8525, 0.0967, 0.5734], ["Ti", 0.7239, 0.0246, 0.0809], ["O", 0.1064, 0.3407, 0.8494], ["Ti", 0.7486, 0.2815, 0.9269], ["O", 0.2261, 0.4219, 0.0696], ["Ti", 0.6093, 0.376, 0.7392], ["O", 0.5843, 0.1245, 0.4766], ["Ti", 0.1739, 0.7293, 0.2498], ["Ti", 0.5662, 0.7242, 0.4845], ["O", 0.589, 0.6754, 0.9901], ["O", 0.6644, 0.4165, 0.3323], ["O", 0.3433, 0.0714, 0.5234], ["O", 0.4007, 0.0294, 0.2887], ["Ti", 0.3095, 0.0785, 0.9364], ["Ti", 0.901, 0.6067, 0.5188], ["O", 0.4336, 0.6537, 0.5164], ["O", 0.7251, 0.3823, 0.0436], ["O", 0.2782, 0.2242, 0.9934], ["O", 0.0699, 0.221, 0.0856], ["O", 0.8422, 0.54, 0.2009], ["Ti", 0.1662, 0.5474, 0.4974], ["O", 0.4993, 0.2551, 0.6612], ["O", 0.7291, 0.7687, 0.1456], ["O", 0.7439, 0.7269, 0.8226], ["O", 0.7065, 0.9163, 0.9627], ["O", 0.5981, 0.0122, 0.1635], ["O", 0.9001, 0.235, 0.9429], ["O", 0.262, 0.6641, 0.1393], ["O", 0.8418, 0.6344, 0.6654], ["O", 0.2128, 0.7926, 0.887], ["O", 0.1241, 0.9185, 0.7098], ["O", 0.0658, 0.1109, 0.3034], ["Al", 0.8631, 0.8554, 0.4683], ["Ti", 0.1039, 0.8985, 0.8702], ["Ti", 0.5656, 0.4099, 0.0456], ["O", 0.3715, 0.4777, 0.2568], ["O", 0.2284, 0.6879, 0.6272], ["O", 0.8465, 0.4717, 0.4395], ["O", 0.4041, 0.6846, 0.8004], ["O", 0.3658, 0.9946, 0.0478], ["O", 0.8864, 0.2929, 0.2583], ["Al", 0.2082, 0.2772, 0.1235], ["Ti", 0.706, 0.0483, 0.5655], ["Ti", 0.4521, 0.0207, 0.4303], ["Ti", 0.2547, 0.3945, 0.9016], ["O", 0.4745, 0.8039, 0.1722], ["O", 0.0011, 0.1151, 0.7765], ["O", 0.1418, 0.0426, 0.9395], ["O", 0.5097, 0.8949, 0.8505], ["O", 0.6547, 0.0374, 0.7155], ["O", 0.6454, 0.3625, 0.5658], ["O", 0.4165, 0.5056, 0.9809], ["O", 0.6844, 0.135, 0.9667], ["O", 0.021, 0.7112, 0.2053], ["O", 0.86, 0.0629, 0.1514], ["Al", 0.5344, 0.2693, 0.5129], ["Al", 0.0868, 0.7857, 0.613], ["Al", 0.7179, 0.7596, 0.9737], ["Ti", 0.1032, 0.9754, 0.3788], ["O", 0.1867, 0.8791, 0.507], ["O", 0.041, 0.6795, 0.5037], ["O", 0.5146, 0.3139, 0.1492], ["O", 0.4644, 0.1198, 0.8671], ["O", 0.6602, 0.5951, 0.547], ["O", 0.5725, 0.3359, 0.8911], ["Al", 0.247, 0.9946, 0.6256], ["Al", 0.4655, 0.8122, 0.7334], ["O", 0.2774, 0.4421, 0.5223], ["O", 0.8323, 0.713, 0.4284], ["Al", 0.6854, 0.6534, 0.6955], ["Ti", 0.5967, 0.0188, 0.8594], ["Ti", 0.965, 0.1722, 0.2022], ["Ti", 0.9893, 0.0342, 0.6389], ["O", 0.2112, 0.5372, 0.8306], ["O", 0.5887, 0.7694, 0.6529], ["O", 0.5948, 0.5401, 0.7743], ["O", 0.4612, 0.8595, 0.4515]]}, "structure_after_r2scan": {"lattice_angstrom": [[11.506, 0.066, -0.289], [0.066, 11.295, -0.32], [-0.289, -0.32, 11.611]], "sites_fractional": [["O", 0.0657, 0.4558, 0.6251], ["Al", 0.244, 0.6825, 0.7852], ["Al", 0.5063, 0.5998, 0.8678], ["Al", 0.5034, 0.3723, 0.2819], ["Ti", 0.0477, 0.2095, 0.9145], ["O", 0.936, 0.5336, 0.8467], ["O", 0.9413, 0.8656, 0.5953], ["O", 0.2885, 0.0871, 0.7467], ["Ti", 0.5786, 0.7052, 0.1666], ["O", 0.0611, 0.6831, 0.7486], ["O", 0.2233, 0.6744, 0.3955], ["Ti", 0.3118, 0.7576, 0.5088], ["Al", 0.6897, 0.4577, 0.4664], ["O", 0.3265, 0.3293, 0.7821], ["O", 0.8648, 0.6903, 0.9984], ["O", 0.4577, 0.2994, 0.4021], ["O", 0.5901, 0.6892, 0.3241], ["O", 0.2621, 0.2648, 0.26], ["O", 0.1769, 0.8991, 0.2881], ["Al", 0.3956, 0.197, 0.7446], ["Ti", 0.2846, 0.3758, 0.3758], ["Ti", 0.9095, 0.6953, 0.8276], ["Al", 0.3447, 0.5431, 0.162], ["Al", 0.4773, 0.9819, 0.1629], ["O", 0.1423, 0.4516, 0.3765], ["O", 0.0921, 0.0731, 0.5566], ["Ti", 0.872, 0.6805, 0.1566], ["O", 0.5, 0.5508, 0.1386], ["O", 0.7082, 0.8899, 0.4924], ["Al", 0.8028, 0.4195, 0.2748], ["O", 0.7627, 0.3261, 0.7783], ["Ti", 0.0646, 0.4909, 0.7778], ["O", 0.9483, 0.9348, 0.3766], ["O", 0.3494, 0.8699, 0.647], ["O", 0.964, 0.8473, 0.8825], ["O", 0.8379, 0.0821, 0.5801], ["Ti", 0.7393, 0.0352, 0.0813], ["O", 0.1065, 0.3485, 0.8637], ["Ti", 0.7509, 0.2923, 0.9363], ["O", 0.2605, 0.435, 0.0798], ["Ti", 0.6209, 0.3721, 0.7374], ["O", 0.5732, 0.1023, 0.4916], ["Ti", 0.1693, 0.7403, 0.2597], ["Ti", 0.5594, 0.7253, 0.4734], ["O", 0.5954, 0.6672, 0.9799], ["O", 0.6501, 0.4119, 0.3201], ["O", 0.3172, 0.0655, 0.5134], ["O", 0.4124, 0.0409, 0.285], ["Ti", 0.319, 0.0848, 0.9279], ["Ti", 0.8824, 0.6108, 0.5049], ["O", 0.4328, 0.647, 0.5048], ["O", 0.7096, 0.3946, 0.0583], ["O", 0.2885, 0.2375, 0.9831], ["O", 0.0864, 0.2312, 0.088], ["O", 0.8328, 0.5416, 0.1993], ["Ti", 0.162, 0.5236, 0.5216], ["O", 0.5043, 0.2529, 0.6649], ["O", 0.7278, 0.7685, 0.1441], ["O", 0.7455, 0.7304, 0.8206], ["O", 0.7028, 0.918, 0.9698], ["O", 0.6213, 0.038, 0.1713], ["O", 0.9045, 0.2551, 0.9574], ["O", 0.2712, 0.6764, 0.1631], ["O", 0.8432, 0.6438, 0.6584], ["O", 0.2244, 0.804, 0.8865], ["O", 0.1185, 0.9189, 0.7123], ["O", 0.0647, 0.1268, 0.3157], ["Al", 0.8569, 0.8595, 0.4612], ["Ti", 0.1074, 0.9043, 0.8709], ["Ti", 0.5509, 0.4152, 0.04], ["O", 0.3796, 0.4734, 0.2938], ["O", 0.2268, 0.6768, 0.6255], ["O", 0.8377, 0.464, 0.4287], ["O", 0.4037, 0.6824, 0.79], ["O", 0.3898, 0.0189, 0.0429], ["O", 0.8772, 0.2906, 0.2405], ["Al", 0.2287, 0.2882, 0.1175], ["Ti", 0.6952, 0.0263, 0.5771], ["Ti", 0.4332, 0.0147, 0.43], ["Ti", 0.2826, 0.4058, 0.9055], ["O", 0.4881, 0.8269, 0.1571], ["O", 0.9941, 0.1169, 0.7861], ["O", 0.1535, 0.0526, 0.9374], ["O", 0.503, 0.8972, 0.8504], ["O", 0.6545, 0.0243, 0.7262], ["O", 0.6493, 0.3557, 0.5612], ["O", 0.4282, 0.4898, 0.9341], ["O", 0.6953, 0.1428, 0.9691], ["O", 0.0187, 0.7125, 0.2101], ["O", 0.8891, 0.0581, 0.1346], ["Al", 0.5377, 0.2547, 0.5205], ["Al", 0.0798, 0.7777, 0.6132], ["Al", 0.7204, 0.7579, 0.9723], ["Ti", 0.091, 0.9896, 0.3925], ["O", 0.1712, 0.8704, 0.5134], ["O", 0.0326, 0.6537, 0.5134], ["O", 0.4984, 0.3162, 0.1368], ["O", 0.4713, 0.1308, 0.8635], ["O", 0.6683, 0.5981, 0.5308], ["O", 0.5824, 0.3402, 0.885], ["Al", 0.238, 0.9889, 0.6241], ["Al", 0.4618, 0.8095, 0.7296], ["O", 0.2906, 0.4325, 0.5346], ["O", 0.8368, 0.7152, 0.4038], ["Al", 0.6884, 0.6577, 0.6864], ["Ti", 0.5948, 0.0196, 0.8651], ["Ti", 0.9797, 0.1802, 0.1965], ["Ti", 0.9826, 0.0318, 0.6481], ["O", 0.2134, 0.5429, 0.8412], ["O", 0.5825, 0.7687, 0.6483], ["O", 0.6043, 0.5402, 0.7567], ["O", 0.443, 0.8531, 0.4448]]}, "run_times": ["r²SCAN and HSE06 on the channel's crystal in our DFT code (4 atoms): 11 s on 16 vCPUs (Intel Xeon).", "melt, quench and vibrations of the glass with PET-MAD, 6 runs (112 atoms): 2,667 to 2,996 s each on 4 vCPUs (AMD EPYC).", "r²SCAN relaxation of the glass in our DFT code, 6 runs (112 atoms): 187 to 575 s each on 16 vCPUs (AMD EPYC, Intel Xeon).", "levels of the glass in our DFT code, once with HSE06 and twice with dielectric-dependent PBE0, 6 runs (112 atoms): 313 to 1,207 s each on 16 vCPUs (AMD EPYC, Intel Xeon).", "melt and quench of the insulator on the channel with PET-MAD, 10 runs (289 atoms): 1,029 to 2,101 s each on 16 vCPUs (AMD EPYC, Intel Xeon).", "r²SCAN relaxation of the stack in our DFT code, 10 runs (379 atoms): 300 to 1,077 s each on 16 vCPUs (AMD EPYC, Intel Xeon)."]}